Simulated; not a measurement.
{"formula": "Sc2AlMoO6", "space_group": "R3", "property": "a calculation that gave no result", "of": {"calculation": "magnetocrystalline anisotropy", "settings": {"functional": "r2SCAN", "self-consistent": false}}, "method": {"name": "magnetocrystalline anisotropy, for the crystal as relaxed in r²SCAN+U (U = 2.7 eV on Mo)", "program": "our DFT code"}, "notes": ["The remaining notes are on the crystal's structure and ground state.", "In r²SCAN+U, our DFT code puts Mo₂O₃, of which our lists have no measured sample, 0.2 eV per Mo below a mixture of Mo and MoO₂, with the metal at its fitted energy. VASP, whose U acts on other orbitals, puts it 0.1 eV above. So the energy of a reaction in which trivalent Mo changes its valence is unsure by a few tenths of an eV per Mo, which can bear on the energy above the hull.", "The gap in r²SCAN+U may be too narrow, but a U on Mo or W can also open a gap in a crystal that is really a metal.", "r²SCAN+U can choose the wrong magnetic order, or give one to a crystal that really has none."], "structure": {"cell": {"a": 5.21, "c": 13.876}, "sites": [["Sc", "3a", 0, 0, 0], ["Sc", "3a", 0, 0, 0.5], ["Al", "3a", 0, 0, 0.2084], ["Mo", "3a", 0, 0, 0.7087], ["O", "9b", 0.0342, 0.3341, 0.2748], ["O", "9b", 0.0517, 0.6756, 0.782]], "relaxed_in": "r²SCAN+U (U = 2.7 eV on Mo)", "starting_structure": "a calculated one from the Alexandria database"}, "ground_state": {"method": "r²SCAN+U", "program": "our DFT code", "energy_above_hull_meV_per_atom": 58, "magnetic_order": "antiferromagnetic"}, "notes_on_the_results": {"notes": ["The anisotropy is not settled, since second variation couldn't be solved, and self-consistent runs alone aren't made for an order of so low a symmetry. The finest k-mesh has 48 points, with a smearing of 0.05 eV."]}, "run_times": {"this_calculation": ["Our DFT code, r²SCAN single point with force-theorem magnetic anisotropy, stopped by an error (20 atoms, 48 k-points, spin-polarised): 69 s on 16 vCPUs (AMD EPYC).", "Our DFT code, r²SCAN single point (20 atoms, 48 k-points, spin-polarised): 28 s on 16 vCPUs (AMD EPYC).", "pymatgen, Ewald sums of magnetic dipoles: 1 s on 4 vCPUs (AMD EPYC).", "Together these used 26 vCPU-minutes."]}}